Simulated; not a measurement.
{"formula": "ZrSnSeS3", "space_group": "Pmn2_1", "property": "one free layer's structure and bands, and the energy to peel it off the crystal", "method": {"name": "r²SCAN+rVV10, with HSE06 for the gap that is marked so", "program": "dft", "known_error": "In our tests its exfoliation energies lay within the wide scatter of measurements for three crystals and 35% under the one measurement for a fourth, the gaps of 11 monolayers were on average a fifth narrower than tunnelling spectra give on a substrate (which itself narrows them), and the ionisation energies of three dichalcogenides were within 0.15 eV of the usual values on a substrate, so that with the narrow gaps their affinities came out 0.4 to 0.6 eV too large, while wide-gap BN's ionisation energy was 1.5 eV too small. Those tests were all without HSE06."}, "notes": ["The layer is polar, so its ionisation energies and affinities are for its lower face and then its upper one, by the heights in its structure.", "The layer's other figures leave out spin–orbit coupling.", "The shortest contact between the crystal's layers is Se–S.", "The layer was relaxed with about 14 Å of vacuum between its images, keeping its symmetry, and wasn't tested for distortions or unstable vibrations. Its cell is converged to about 0.3% by its stress, with any steps made between relaxations in fixed cells.", "The space group and the ground state are the bulk crystal's, as are the sizes of the errors in the later notes, though their warnings about the method hold for the layer too."], "caution": "Some of these results are doubtful; see the notes after them.", "values": {"exfoliation_energy_meV_per_Å2": 16.2, "exfoliation_energy_meV_per_atom": 65, "layer_band_gap_eV": 0.45, "layer_gap_is_direct": false, "layer_least_direct_gap_eV": 1.15, "layer_valence_top_at": "Γ", "layer_conduction_bottom_at": "S", "layer_band_gap_hse06_eV": 0.88, "layer_band_gap_with_spin_orbit_eV": 0.4, "layer_ionisation_energy_eV": [6.66, 6.72], "layer_electron_affinity_eV": [6.2, 6.26], "layer_step_in_vacuum_level_eV": 0.06, "layer_magnetic_order": "none", "layer_thickness_between_outermost_nuclei_Å": 3.07, "layer_strain_when_freed_percent": {"least": -0.2, "greatest": -0.1}, "layer_spacing_in_the_crystal_Å": 6.02, "shortest_contact_between_layers_Å": 3.62}, "structure": {"free_layer": {"layer_group_in_its_standard_setting": "pm11", "cell": {"a": 3.695, "b": 6.493, "gamma": 90.0}, "columns": ["element", "x", "y", "height_Å"], "atoms": [["Zr", 0.0, 0.0735, 0.203], ["Sn", 0.5, 0.584, -0.007], ["Se", 0.0, 0.4112, -1.537], ["S", 0.5, 0.9259, -1.326], ["S", 0.0, 0.7323, 1.512], ["S", 0.5, 0.2487, 1.537]], "relaxed_in": "r²SCAN+rVV10"}, "bulk_crystal": {"cell": {"a": 3.7, "b": 6.507, "c": 12.041}, "sites": [["Zr", "2a", 0, 0.0716, 0], ["Sn", "2a", 0, 0.4187, 0.4822], ["Se", "2a", 0, 0.4083, 0.8558], ["S", "2a", 0, 0.0767, 0.3732], ["S", "2a", 0, 0.7301, 0.1083], ["S", "2a", 0, 0.7543, 0.6104]], "relaxed_in": "r²SCAN+rVV10", "starting_structure": "a calculated one from the Open Quantum Materials Database"}}, "ground_state": {"method": "r²SCAN+rVV10", "program": "dft", "energy_above_hull_meV_per_atom": 79, "magnetic_order": "none"}, "notes_on_the_results": {"notes": ["Where the edges lie is less sure than the gap, since other valleys may come close.", "In HSE06, by the DFT code, at the same positions and without spin–orbit coupling or a dipole correction, the layer's gap is 0.88 eV, indirect by 0.72 eV. The crystal's gap in HSE06 is 0.78 eV.", "In the DFT code's r²SCAN+rVV10, with no dipole correction, the layer's gap is 0.40 eV with spin–orbit coupling and 0.45 eV without.", "The remaining notes are on the crystal's structure and ground state.", "In r²SCAN+rVV10, a gap as narrow as this crystal's is often half the real one, or less."]}, "run_times": {"this_property": ["r²SCAN+rVV10 single point, 4 runs: from 11 s (6 atoms, 30 k-points) to 21 s (12 atoms, 135 k-points) on 4 vCPUs (AMD EPYC), summing to 57 s.", "r²SCAN+rVV10 single point, 6 runs (12 atoms, 135 k-points): 10 to 15 s each on 16 vCPUs (AMD EPYC), summing to 74 s.", "r²SCAN+rVV10 relaxation in a fixed cell, 4 runs (6 atoms, 45 k-points, cell with vacuum): from 6 s to 11 s (both of those: 4 steps) on 16 vCPUs (AMD EPYC), summing to 35 s.", "r²SCAN+rVV10 single point with band energies, 2 runs (6 atoms, 45 k-points, bands at 115 k-points, cell with vacuum): 10 to 12 s each on 16 vCPUs (AMD EPYC).", "r²SCAN+rVV10 single point with band energies, 2 runs (6 atoms, 45 k-points, bands at 29 k-points, cell with vacuum): 16 to 17 s each on 4 vCPUs (AMD EPYC).", "HSE06 single point with band energies (6 atoms, 48 k-points, bands at 3 k-points, cell with vacuum): 18 s on 32 vCPUs (AMD EPYC).", "HSE06 single point with band energies (12 atoms, 64 k-points, bands at 3 k-points): 32 s on 16 vCPUs (AMD EPYC).", "r²SCAN+rVV10+SOC single point with band energies (6 atoms, 30 k-points, bands at 14 k-points): 12 s on 16 vCPUs (AMD EPYC).", "Together these used 62 vCPU-minutes."]}}